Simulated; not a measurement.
{"formula": "Rb5K3H8", "space_group": "R-3m", "property": "spin–orbit splittings at the band edges", "method": {"name": "r²SCAN with spin–orbit coupling", "program": "dft", "known_error": "In our tests on 11 semiconductors with no atom heavier than tellurium, r²SCAN's split-off energies were typically 5% under the measured ones (in Carrier and Wei, arXiv:cond-mat/0403409), while its gaps are usually too narrow, and its spin splittings have had only one test against measurement (Sakano et al., arXiv:1205.3005)."}, "notes": ["The bands, and so the gap, were made self-consistent with spin–orbit coupling, with no atom moved.", "The crystal has an inversion, which with time reversal keeps every level twofold, so no band's spins are split.", "The remaining notes are on the crystal's structure and ground state.", "The gap in r²SCAN+rVV10 is typically 20 to 30% too narrow, by our tests."], "values": {"r²SCAN_gap_without_the_coupling_eV": 3.38, "r²SCAN_gap_with_the_coupling_eV": 3.37, "valence_top_at": "Γ", "conduction_bottom_at": "Γ", "valence_spin_splitting_meV": 0, "valence_spin_splitting_coefficient_α_eV_Å": 0, "conduction_spin_splitting_meV": 0, "conduction_spin_splitting_coefficient_α_eV_Å": 0}, "structure": {"cell": {"a": 8.235, "c": 20.221}, "sites": [["Rb", "3a", 0, 0, 0], ["Rb", "3b", 0, 0, 0.5], ["Rb", "9d", 0.5, 0, 0.5], ["K", "9e", 0.5, 0, 0], ["H", "6c", 0, 0, 0.2541], ["H", "18h", 0.1638, 0.8362, 0.5862]], "relaxed_in": "r²SCAN+rVV10", "starting_structure": "a calculated one from the Alexandria database"}, "ground_state": {"method": "r²SCAN+rVV10", "program": "dft", "energy_above_hull_meV_per_atom": 5, "magnetic_order": "none"}, "notes_on_the_results": {"notes": ["Without the coupling, neither edge is a threefold level that lies clear of the other bands, so no split-off energy is given."]}, "run_times": {"this_property": ["r²SCAN single point, 2 runs (16 atoms): 7 s (3×3×3 k-mesh) and 27 s (5×5×5 k-mesh) on 4 vCPUs.", "r²SCAN single point with band energies (16 atoms, 3×3×3 k-mesh, bands at 35 k-points): 6 s on 16 vCPUs (Intel Xeon).", "r²SCAN single point with band energies (16 atoms, 3×3×3 k-mesh, bands at 3 k-points): 6 s on 4 vCPUs (Intel Xeon).", "r²SCAN+SOC single point with band energies (16 atoms, 3×3×3 k-mesh, with a search for the band edges over many further k-points): 8 s on 16 vCPUs (AMD EPYC).", "Together these used 6.4 vCPU-minutes."]}}